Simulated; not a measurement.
{"formula": "TaTeSe", "space_group": "P2_1/m", "property": "Bader charges", "method": {"name": "r²SCAN+rVV10, with Bader's analysis of the density", "program": "our DFT code", "known_error": "In our tests on over 100 crystals, our DFT code's and VASP's mean charges of an element differed by 0.01 e in the median, and by about 0.3 e at most, in perchlorates, where our DFT code's match a calculation with all the electrons."}, "notes": ["A Bader charge is not an oxidation state: in a salt it's usually smaller, and in an alloy it also counts how the atoms share the space.", "Our own script averages the atoms' charges, and gives any maximum of the density on a bond between two like atoms of a non-metal or metalloid to those atoms.", "Electrons between the atoms, as in an electride, count as an atom's unless the density has a maximum there.", "The values leave out spin–orbit coupling."], "structure": {"cell": {"a": 6.218, "b": 3.598, "c": 6.709, "beta": 91.34}, "sites": [["Ta", "2e", 0.2332, 0.25, 0.0032], ["Te", "2e", 0.5903, 0.25, 0.2676], ["Se", "2e", 0.9085, 0.25, 0.7565]], "relaxed_in": "r²SCAN+rVV10", "starting_structure": "a calculated one from the Alexandria database"}, "values": {"mean_charges_e": {"Ta": 1.51, "Te": -0.62, "Se": -0.88}, "mean_basin_volumes_Å3": {"Ta": 14.6, "Te": 32.6, "Se": 27.9}}, "ground_state": {"method": "r²SCAN+rVV10", "program": "our DFT code", "energy_above_hull_meV_per_atom": 47, "magnetic_order": "none"}, "run_times": {"this_property": ["Our DFT code, r²SCAN+rVV10 single point with Bader charges (6 atoms, 560 k-points): 13 s on 16 vCPUs (AMD EPYC)."]}}